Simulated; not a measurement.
{"title": "On LaF₃(0001), HfCl₄ hands one Cl to one La atom, and leaves with one of the surface's halogen atoms", "sort": "barrier of a ligand exchange", "process": "A model of a step in thermal atomic layer etching. Materials and reagents are varied systematically, so this pair needn't be a known or workable etch.", "equation": "F* + HfCl₄ → Cl* + HfFCl₃", "notation": "A star marks what is bound to the surface. Each gas is the one written molecule, though some would condense or form dimers, as those of Al and Ga do strongly.", "surface": "LaF₃(0001). The reacting atom is one of the top La atoms, chosen for its low coordination. It starts with 9 F as neighbours, of which no F is terminal. Only paths that hand the ligand to that atom were searched.", "series": [{"series": "On fluorides and fluorinated surfaces, HfCl₄ hands one Cl to a metal atom, and leaves with one of the surface's halogen atoms", "what_changes": "the surface", "here": "LaF₃(0001)"}, {"series": "On LaF₃(0001), a reagent hands one Cl to one La atom, and leaves with one of the surface's halogen atoms", "what_changes": "the reagent", "here": "HfCl₄"}, {"series": "On LaF₃(0001), MCl₄ hands one Cl to one La atom, and leaves with one of the surface's halogen atoms", "what_changes": "the central atom M", "here": "Hf"}], "method": {"slab": "The slab was cut from the crystal, at r²SCAN+rVV10's lattice, as a stoichiometric and nonpolar one whose ending the learned potential PET-MAD chose. Both its sides were relaxed in r²SCAN+rVV10 before its lowest atoms were held. For this record DFT relaxed all but the 24 held atoms of the slab's 108 (La₂₇F₈₁), in a periodic cell of 12.39 by 12.39 Å at 60° (1.33 nm²) that is 27.5 Å high.", "dft": "Plane-wave PAW DFT, with a cutoff of 570 eV (around which the plane waves fade out), the Γ point alone, Gaussian smearing of 0.02 eV and a dipole correction. Each gas is one molecule in a box, at the same cutoff. Structures were converged on r²SCAN+rVV10's own forces, to 0.03 eV/Å unless a doubt says otherwise, by our optimiser, in which a learned potential only chooses the next point. Each energy is then a single point with a search for lower electronic states, magnetic ones included. The values in HSE06-D3(BJ), rev-vdW-DF2, RPBE and ωB97M-V are such single points on r²SCAN+rVV10's structures, and not those methods' own minima or saddles. RPBE has no dispersion term, so can put a state that dispersion binds, as it does a large adsorbed molecule, far too high.", "search": "Paths were searched with the potential PET-MAD (PET-MAD-S 1.6, learned from r²SCAN without spin), with D3(BJ) added. From 64 choices of reacting atoms it relaxed 229 poses with the bonds half made, tried to climb from 40 of them to saddles, and drove the bonds from 20 other starts, and found 24 paths, repeats included. The choices were of these sorts: Hf goes to a bridging F of the same La atom; Hf goes to a bridging F that isn't bonded to that La atom. 2 of the lowest paths were then tried in DFT. The record gives one that runs downhill from the gas if there is one, and otherwise the lowest, preferring those without side reactions. Each saddle has a negative curvature in DFT, and was followed down on both sides. A lower path, or another reaction altogether, may exist. Any barrier between the gas and the path's start wasn't searched for in DFT. Where a path's products lie above its saddle, it was ranked mostly by their energy in the potential. The potential also searched for deeper bound states, from about 30 starts in which the ligand had already passed. In r²SCAN+rVV10, none had a rise to the products over 0.1 eV above the path's largest.", "zero_point_terms": "They are harmonic, from the vibrations of 8 atoms at and around the reacting bonds, with all the others held.", "warnings": "The optimiser's points go through the program's interface for dynamics, which can warn of a trajectory's energy whenever the search jumps to an unrelated structure. A real change of electronic state at a given structure shows against its single point, and is then listed as a doubt."}, "known_errors": ["This sort missed our check against the temperatures at which chlorosilanes begin to exchange Cl for F on fluoride powders, which tests only an order. Over 14 cases, the path's highest point over the free reagent in r²SCAN+rVV10 put 16 of 22 like pairs (73%) in the measured order, where the mark was 75% and chance gives 50%. No other reagent or sort of surface was tested. Si(CH₃)₄, which doesn't react, lay above SiCl₄ on 5 of the 5 fluorides that have both values, where the mark was 5 of 6. No single step's measured barrier was found.", "A search with twice the effort and another seed led DFT to a highest saddle or a product over 0.1 eV lower in 8 of 28 repeated cases (by up to 1.19 eV), and to another sort of outcome in 3. On bare oxides alone, it found a lower one in 4 of 7. A finer k-mesh changed 14 cases' energies by 0.003 eV on average (0.4% of their mean size), and by at most 0.01.", "Molecules and crystals passed our check of the changes between like cases, against measured or tabulated enthalpies, which include the vibrations that these energies lack. r²SCAN+rVV10's mean errors, with their shares of the enthalpies' mean size, were 0.17 eV (5%) for 19 sublimations of halides, 0.10 eV (9%) for 13 gaseous dimers and adducts, 0.31 eV (33%) for 9 gas reactions that each exchange two to four F for Cl (half of it from InF₃ alone) and 0.33 eV (35%) for 4 reactions that form gaseous acetylacetonates. In the first two groups its values mostly lie above the enthalpies. On r²SCAN+rVV10's structures the four shares were 4, 8, 50 and 52% in HSE06-D3(BJ); 11, 10, 39 and 46% in rev-vdW-DF2; 43, 42, 41 and 53% in RPBE; 4, 5, 35 and 24% in ωB97M-V.", "Energies are electronic ones, extrapolated to no smearing, with no zero-point, thermal or entropy terms and no spin–orbit coupling. They hold for this slab and coverage, and the slab's size wasn't varied for this case."], "reacting_bonds": {"site_and_mechanism": "Hf goes to a bridging F of the same La atom", "bonds_to_form": ["Cl113–La27", "Hf109–F98"], "bonds_to_break": ["Hf109–Cl113"], "bonds_free_to_break_or_stay": ["F98–La27"]}, "outcome": "One saddle was found on the path. The step's largest rise is from the path's end to the products apart.", "values": [{"quantity": "barrier", "definition": "The energy of the saddle less that of the path's start.", "eV": {"r²SCAN+rVV10": 0.56, "HSE06-D3(BJ)": 0.48, "rev-vdW-DF2": 0.48, "RPBE": 0.26, "ωB97M-V": 0.58}, "agreement": "The slab's 4 methods with dispersion span 0.10 eV, or 18% of r²SCAN+rVV10's value.", "zero_point_term_to_add_eV": {"r²SCAN+rVV10": -0.01}}, {"quantity": "saddle's energy from the gas", "definition": "The energy of the saddle less that of the reactants apart. It's negative where the saddle lies below the gas's level.", "eV": {"r²SCAN+rVV10": -1.49, "HSE06-D3(BJ)": -1.63, "rev-vdW-DF2": -1.05, "RPBE": 0.31, "ωB97M-V": -1.59}, "agreement": "The slab's 4 methods with dispersion agree on the sign, and span 0.58 eV, or 39% of r²SCAN+rVV10's value. RPBE, without dispersion, has the opposite sign to r²SCAN+rVV10.", "zero_point_term_to_add_eV": {"r²SCAN+rVV10": 0.03}}, {"quantity": "reverse barrier", "definition": "The energy of the saddle less that of the path's end.", "eV": {"r²SCAN+rVV10": 0.66, "HSE06-D3(BJ)": 0.64, "rev-vdW-DF2": 0.64, "RPBE": 0.65, "ωB97M-V": 0.72}, "agreement": "The slab's 4 methods with dispersion span 0.08 eV, or 12% of r²SCAN+rVV10's value.", "zero_point_term_to_add_eV": {"r²SCAN+rVV10": 0.0}}, {"quantity": "largest rise", "definition": "Each method's own largest rise from one state to a later one, between the reactants and the products, among the states that it calculated. In r²SCAN+rVV10 it's from the path's end to the products apart.", "eV": {"HSE06-D3(BJ)": 1.85, "rev-vdW-DF2": 1.38, "RPBE": 0.31, "ωB97M-V": 1.9}, "zero_point_term_to_add_eV": {"r²SCAN+rVV10": -0.03}}, {"quantity": "adsorption energy", "definition": "The energy of the path's start less that of the reactants apart. It's negative where the gas binds. That state is a chemically bound adduct, with Hf109–F98 formed. Only places near the reacting sites were searched.", "eV": {"r²SCAN+rVV10": -2.06, "HSE06-D3(BJ)": -2.11, "rev-vdW-DF2": -1.54, "RPBE": 0.05, "ωB97M-V": -2.17}, "agreement": "The slab's 4 methods with dispersion agree on the sign, and span 0.63 eV, or 31% of r²SCAN+rVV10's value. RPBE, without dispersion, has the opposite sign to r²SCAN+rVV10.", "zero_point_term_to_add_eV": {"r²SCAN+rVV10": 0.04}}, {"quantity": "reaction energy", "definition": "The energy of the products apart less that of the reactants apart. It's negative where the step releases energy. The surface after was relaxed from this path's end, and may not be in its lowest form.", "eV": {"r²SCAN+rVV10": -0.35, "HSE06-D3(BJ)": -0.42, "rev-vdW-DF2": -0.31, "RPBE": -0.18, "ωB97M-V": -0.42}, "agreement": "The slab's 4 methods with dispersion agree on the sign, and span 0.11 eV, or 31% of r²SCAN+rVV10's value. RPBE, without dispersion, has the same sign as r²SCAN+rVV10.", "zero_point_term_to_add_eV": {"r²SCAN+rVV10": 0.01}}, {"quantity": "reaction energy before anything leaves", "definition": "The energy of the path's end less that of the reactants apart.", "eV": {"r²SCAN+rVV10": -2.16, "HSE06-D3(BJ)": -2.27, "rev-vdW-DF2": -1.69, "RPBE": -0.34, "ωB97M-V": -2.31}, "agreement": "The slab's 4 methods with dispersion agree on the sign, and span 0.62 eV, or 29% of r²SCAN+rVV10's value. RPBE, without dispersion, has the same sign as r²SCAN+rVV10.", "zero_point_term_to_add_eV": {"r²SCAN+rVV10": 0.03}}, {"quantity": "desorption energy of what leaves", "definition": "The energy of the products apart less that of the path's end. It includes the surface's relaxation afterwards, and no barrier to it was searched for.", "eV": {"HSE06-D3(BJ)": 1.85, "rev-vdW-DF2": 1.38, "RPBE": 0.16, "ωB97M-V": 1.9}, "zero_point_term_to_add_eV": {"r²SCAN+rVV10": -0.03}}], "rate_constants": {"about": "log₁₀ of rates in s⁻¹ over one saddle at one site, by harmonic transition-state theory. Each takes its method's energies, and r²SCAN+rVV10's quantum vibrations of the atoms that the zero-point terms cover, with those under 50 cm⁻¹ raised to that. The spread is that of the methods with dispersion. It isn't the whole error, since tunnelling, other paths, anharmonic motion and the other atoms' entropy are left out. None is given where a barrier is too low for the theory, or from a molecule that the method binds by under 3kT. They haven't been checked against measurements, and aren't rates of growth or etching.", "tables": [{"of": "From the path's start over the saddle. The molecule can desorb instead, so this doesn't rank gases by how readily they react. The products lie above this saddle, so the whole step can be far slower.", "rates": [{"celsius": 150, "log10_per_second": {"r²SCAN+rVV10": 6.1, "HSE06-D3(BJ)": 7.1, "rev-vdW-DF2": 7.1, "RPBE": null, "ωB97M-V": 5.9}, "spread_in_decades": 1.2}, {"celsius": 250, "log10_per_second": {"r²SCAN+rVV10": 7.4, "HSE06-D3(BJ)": 8.2, "rev-vdW-DF2": 8.2, "RPBE": null, "ωB97M-V": 7.3}, "spread_in_decades": 0.9}, {"celsius": 350, "log10_per_second": {"r²SCAN+rVV10": 8.3, "HSE06-D3(BJ)": 8.9, "rev-vdW-DF2": 8.9, "RPBE": null, "ωB97M-V": 8.1}, "spread_in_decades": 0.8}]}, {"of": "Backwards from the path's end over the saddle. The molecule can desorb instead, so this doesn't rank gases by how readily they react.", "rates": [{"celsius": 150, "log10_per_second": {"r²SCAN+rVV10": 4.3, "HSE06-D3(BJ)": 4.5, "rev-vdW-DF2": 4.5, "RPBE": 4.5, "ωB97M-V": 3.6}, "spread_in_decades": 0.9}, {"celsius": 250, "log10_per_second": {"r²SCAN+rVV10": 5.8, "HSE06-D3(BJ)": 6.0, "rev-vdW-DF2": 6.0, "RPBE": null, "ωB97M-V": 5.3}, "spread_in_decades": 0.7}, {"celsius": 350, "log10_per_second": {"r²SCAN+rVV10": 6.8, "HSE06-D3(BJ)": 7.0, "rev-vdW-DF2": 7.0, "RPBE": null, "ωB97M-V": 6.4}, "spread_in_decades": 0.6}]}]}, "notes": ["The potential also found a route to the products apart with no saddle, whose top it puts at -0.4 eV, so the gas may be able to leave without crossing this one.", "The bond Hf109–F98 is already made at the path's start, so the reagent is chemically bound there, and any barrier to that bond's forming is unknown."], "states": {"about": "All of these are r²SCAN+rVV10's, unless a key names another method. An atom's number is its place in the cell, and a bonded neighbour is any atom within about 1.3 times the sum of the covalent radii, which at a saddle can be a mere contact. Energies count from the surface before the step, with any arriving gas far away. An imaginary wavenumber is from DFT's curvature along a direction that the optimiser's model gave, so its size is a lower limit. A slab's gap and edges are those of the whole thin slab at its k-points, surface states and underside included, so they aren't the material's own. Where a molecule has no bound empty level, its LUMO is a state of its box. The dipole is the whole cell's, and is positive where its positive end is on top.", "in_order": [{"state": "the surface before the step", "is": "a minimum", "lengths_Å": {"F98–La27": 2.37}, "bonded_neighbours_Å": {"La27": "9 F at 2.37 to 2.97", "F98": "La27 2.37, La7 2.42"}, "bader_charges_e": {"La27": 2.39, "F98": -0.79}, "gap_eV": {"r²SCAN+rVV10": 6.93, "HSE06-D3(BJ)": 9.03}, "band_edges_from_the_vacuum_eV": {"r²SCAN+rVV10": {"highest_filled": -8.97, "lowest_empty": -2.04}, "HSE06-D3(BJ)": {"highest_filled": -10.03, "lowest_empty": -1.0}}, "dipole_e_Å": 0.01}, {"state": "the arriving gas", "is": "a molecule of HfCl₄", "lengths_Å": {"Hf109–Cl113": 2.3}, "bonded_neighbours_Å": {"Hf109": "Cl113 2.30, Cl110 2.30, Cl112 2.30, Cl111 2.30", "Cl113": "Hf109 2.30"}, "bader_charges_e": {"Hf109": 2.39, "Cl113": -0.6}, "homo_lumo_gap_eV": {"r²SCAN+rVV10": 5.88, "HSE06-D3(BJ)": 6.82}}, {"state": "the path's start", "is": "a minimum", "energy_eV": -2.06, "lengths_Å": {"Cl113–La27": 3.09, "Hf109–F98": 2.22, "Hf109–Cl113": 2.49, "F98–La27": 2.46}, "bonded_neighbours_Å": {"La27": "9 F at 2.43 to 2.84, Cl113 3.09", "F98": "Hf109 2.22, La7 2.45, La27 2.46", "Hf109": "F98 2.22, F92 2.22, F99 2.22, Cl111 2.33, Cl110 2.49, Cl112 2.49, Cl113 2.49", "Cl113": "Hf109 2.49, La27 3.09"}, "bader_charges_e": {"La27": 2.38, "F98": -0.8, "Hf109": 2.58, "Cl113": -0.66, "sum over the atoms from the gas": 0.0}, "gap_eV": {"r²SCAN+rVV10": 4.54, "HSE06-D3(BJ)": 6.09}, "dipole_e_Å": -1.05, "other_bonds_since_the_reactants": "La7–Cl112, La14–Cl110, F92–Hf109 and F99–Hf109 formed"}, {"state": "the saddle", "is": "a saddle", "energy_eV": -1.49, "lengths_Å": {"Cl113–La27": 2.79, "Hf109–F98": 2.09, "Hf109–Cl113": 2.89, "F98–La27": 3.59}, "angles_deg": {"Hf109–Cl113–La27": 90, "F98–La27–Cl113": 48, "Cl113–Hf109–F98": 64, "La27–F98–Hf109": 86}, "imaginary_wavenumber_per_cm": 50, "bonded_neighbours_Å": {"La27": "9 F at 2.42 to 2.97, Cl113 2.79", "F98": "Hf109 2.09, La7 2.32", "Hf109": "F98 2.09, F99 2.15, F92 2.33, Cl111 2.33, Cl112 2.35, Cl110 2.50, Cl113 2.89", "Cl113": "La27 2.79, Hf109 2.89"}, "bader_charges_e": {"La27": 2.35, "F98": -0.78, "Hf109": 2.61, "Cl113": -0.71}, "gap_eV": {"r²SCAN+rVV10": 4.32, "HSE06-D3(BJ)": 5.98}, "dipole_e_Å": -1.15, "other_bonds_since_the_reactants": "La14–Cl110, F92–Hf109 and F99–Hf109 formed"}, {"state": "the path's end", "is": "a minimum", "energy_eV": -2.16, "lengths_Å": {"Cl113–La27": 2.82, "Hf109–F98": 2.01, "Hf109–Cl113": 3.95, "F98–La27": 4.38}, "bonded_neighbours_Å": {"La27": "9 F at 2.42 to 3.04, Cl113 2.82", "F98": "Hf109 2.01, La7 2.44", "Hf109": "F98 2.01, F99 2.13, F92 2.19, Cl111 2.32, Cl112 2.36, Cl110 2.46", "Cl113": "La27 2.82, La19 2.88"}, "bader_charges_e": {"La27": 2.36, "F98": -0.75, "Hf109": 2.64, "Cl113": -0.71}, "gap_eV": {"r²SCAN+rVV10": 5.03, "HSE06-D3(BJ)": 6.59}, "dipole_e_Å": -0.85, "other_bonds_since_the_reactants": "La14–Cl110, La19–Cl113, La27–F97, F92–Hf109 and F99–Hf109 formed"}, {"state": "the surface after the step", "is": "a minimum", "lengths_Å": {"Cl113–La27": 2.92}, "bonded_neighbours_Å": {"La27": "8 F at 2.42 to 2.81, Cl113 2.92", "Cl113": "La27 2.92, La7 3.07, La19 3.10"}, "bader_charges_e": {"La27": 2.37, "Cl113": -0.75}, "gap_eV": {"r²SCAN+rVV10": 5.94, "HSE06-D3(BJ)": 7.69}, "band_edges_from_the_vacuum_eV": {"r²SCAN+rVV10": {"highest_filled": -8.21, "lowest_empty": -2.27}, "HSE06-D3(BJ)": {"highest_filled": -8.86, "lowest_empty": -1.17}}, "dipole_e_Å": -0.13, "other_bonds_since_the_reactants": "La7–Cl113 and La19–Cl113 formed"}, {"state": "the leaving gas", "is": "a molecule of HfCl₃F", "lengths_Å": {"Hf109–F98": 1.87}, "bonded_neighbours_Å": {"F98": "Hf109 1.87", "Hf109": "F98 1.87, Cl112 2.31, Cl111 2.31, Cl110 2.31"}, "bader_charges_e": {"F98": -0.67, "Hf109": 2.5}, "homo_lumo_gap_eV": {"r²SCAN+rVV10": 6.11, "HSE06-D3(BJ)": 7.06}}]}, "structures": {"about": "Positions in Å of the reacting groups and the atoms that hold them, with the vacuum along +z. The minima and saddles are r²SCAN+rVV10's. The slab is periodic in its plane, so two bonded atoms may be printed a cell apart.", "the path's start": "La7 6.18 -1.16 14.46; La14 2.11 -1.20 14.46; La19 8.40 2.42 14.46; La27 4.11 2.35 14.47; F92 4.15 -1.53 15.78; F98 5.45 0.77 15.79; F99 2.81 0.75 15.79; Hf109 4.14 -0.01 17.40; Cl110 2.00 -1.26 17.56; Cl111 4.15 -0.01 19.73; Cl112 6.29 -1.26 17.54; Cl113 4.13 2.47 17.56", "the saddle": "La7 6.16 -1.26 14.41; La14 2.14 -1.16 14.52; La19 8.35 2.36 14.51; La27 4.10 2.44 14.46; F92 4.15 -1.71 15.79; F98 5.86 -0.05 16.36; F99 3.01 0.78 15.95; Hf109 4.13 -0.15 17.53; Cl110 1.91 -1.29 17.50; Cl111 3.52 0.99 19.46; Cl112 5.26 -1.89 18.65; Cl113 5.19 2.49 17.03", "the path's end": "La7 6.33 -1.19 14.50; La14 2.15 -1.12 14.44; La19 8.34 2.40 14.51; La27 4.15 2.44 14.50; F92 4.13 -2.05 15.69; F98 5.91 -0.81 16.86; F99 3.44 0.49 16.18; Hf109 4.05 -0.98 17.59; Cl110 1.63 -1.39 17.39; Cl111 4.18 0.48 19.39; Cl112 4.48 -3.09 18.56; Cl113 6.20 2.12 16.42"}, "run_times": ["search for a molecule's low forms with the learned potential OrbMol-v2, 2 runs (5 atoms): 7 to 9 s each on 8 vCPUs (AMD EPYC, Intel Xeon).", "search for the step's paths with the learned potential PET-MAD and D3(BJ) (113 atoms): 3,924 s on 16 vCPUs (Intel Xeon).", "r²SCAN+rVV10 relaxation, with the learned potential PET-MAD choosing the steps, 10 runs (108 to 113 atoms): 36 to 247 s each on 16 vCPUs (AMD EPYC, AMD EPYC 9755, Intel Xeon 6975P-C).", "r²SCAN+rVV10 single point, with a search for lower electronic states, 13 runs (108 to 113 atoms): 63 to 220 s each on 16 vCPUs (AMD EPYC, AMD EPYC 9755, Intel Xeon, Intel Xeon 6975P-C).", "r²SCAN+rVV10 relaxation of a molecule in the DFT code, with the learned potential PET-MAD choosing the steps, 3 runs (5 atoms): 29 to 38 s each on 8 vCPUs (AMD EPYC 9755, Intel Xeon).", "r²SCAN+rVV10 single point of a molecule in the DFT code, with a search for lower electronic states, 5 runs (5 atoms): 39 to 51 s each on 8 vCPUs (AMD EPYC, AMD EPYC 9755, Intel Xeon).", "r²SCAN+rVV10 search for saddles and their ends in the DFT code, with the learned potential PET-MAD choosing the steps (113 atoms): 900 s on 16 vCPUs (AMD EPYC).", "rev-vdW-DF2 single point of a molecule in the DFT code, with a search for lower electronic states, 4 runs (5 atoms): 23 to 65 s each on 8 vCPUs (AMD EPYC, Intel Xeon).", "RPBE single point of a molecule in the DFT code, with a search for lower electronic states, 4 runs (5 atoms): 11 to 25 s each on 8 vCPUs (AMD EPYC).", "HSE06-D3(BJ) single point of a molecule in the DFT code, with a search for lower electronic states, 2 runs (5 atoms): 35 to 101 s each on 8 vCPUs (AMD EPYC 9755, Intel Xeon).", "ωB97M-V single point of a molecule in the DFT code, with a search for lower electronic states, 2 runs (5 atoms): 69 to 93 s each on 8 vCPUs (AMD EPYC).", "rev-vdW-DF2 single point, with a search for lower electronic states, 3 runs (108 atoms): 46 to 99 s each on 16 vCPUs (AMD EPYC).", "RPBE single point, with a search for lower electronic states, 3 runs (108 atoms): 44 to 88 s each on 16 vCPUs (AMD EPYC).", "HSE06-D3(BJ) single point, with a search for lower electronic states, 2 runs (108 atoms): 15 to 19 s each on one H200.", "ωB97M-V single point, with a search for lower electronic states, 3 runs (108 atoms): 28 to 39 s each on one H200.", "rev-vdW-DF2 single points on 4 structures in the DFT code, with a search for lower electronic states (113 atoms): 263 s on 16 vCPUs (AMD EPYC).", "RPBE single points on 4 structures in the DFT code, with a search for lower electronic states (113 atoms): 186 s on 16 vCPUs (AMD EPYC).", "HSE06-D3(BJ) single points on 4 structures in the DFT code, with a search for lower electronic states (113 atoms): 77 s on one H100.", "ωB97M-V single points on 4 structures in the DFT code, with a search for lower electronic states (113 atoms): 140 s on one H100.", "r²SCAN+rVV10 force constants by finite differences in the DFT code, 5 runs (108 to 113 atoms): 241 to 1,547 s each on 16 vCPUs (AMD EPYC, AMD EPYC 9755, Intel Xeon, Intel Xeon 6975P-C).", "r²SCAN+rVV10 force constants by finite differences in the DFT code, 2 runs (5 atoms): 114 to 212 s each on 8 vCPUs (AMD EPYC, AMD EPYC 9755).", "search for bound states with the learned potential PET-MAD and D3(BJ) (113 atoms): 306 s on 16 vCPUs (Intel Xeon).", "HSE06-D3(BJ) single point, with a search for lower electronic states (108 atoms): 15 s on one H100.", "search for low forms with the learned potential PET-MAD and D3(BJ) (108 atoms): 1,321 s on 16 vCPUs (AMD EPYC).", "r²SCAN+rVV10 relaxation of a molecule in the DFT code, with the learned potential OrbMol-v2 choosing the steps, 2 runs (5 atoms): 17 to 18 s each on 16 vCPUs (AMD EPYC).", "HSE06-D3(BJ) single point of a molecule in the DFT code, with a search for lower electronic states (5 atoms): 12 s on one H100.", "ωB97M-V single point of a molecule in the DFT code, with a search for lower electronic states, 2 runs (5 atoms): 15 to 16 s each on one H200.", "HSE06-D3(BJ) single point of a molecule in the DFT code, with a search for lower electronic states (5 atoms): 12 s on one H200."]}